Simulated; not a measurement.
{"reaction": "TiCp(NMe2)3 + H2O → Ti(NMe2)3(OH) + CpH", "what": "Exchange of Cp in (cyclopentadienyl)tris(dimethylamido)titanium with H2O, in the gas", "ligands": {"Cp": "cyclopentadienyl", "NMe2": "dimethylamido", "OH": "hydroxo"}, "about": "Each species is calculated as one uncharged molecule in vacuum, in its lowest form found, whatever its form in a real solid, liquid or vapour. Molecules are chosen to fill series, and some have never been made.", "series": ["Exchange of Cp in MCp(NMe2)3 with H2O, in the gas", "Exchange of Cp in TiCp(NMe2)3 with a co-reactant, in the gas"], "method": {"program": "The DFT code, in Gaussian basis sets, with all electrons and scalar relativity (X2C).", "structures": "Shapes, conformers and spins were searched with the learned potential OrbMol-v2. The lowest few of each spin were then relaxed in PBE0-D3(BJ), which also gave the harmonic vibrations. That used x2c-TZVPPall on C and H, and the energies' basis on other atoms.", "energies": "Single points on those structures, each with a search for lower electronic states, in x2c-TZVPPall (quadruple zeta from K on) with added diffuse functions, and with no counterpoise correction. Open shells are unrestricted, and so is a singlet where that lowers it. Each species has the spin that is lowest in ωB97M-V, which is the main method. ωB97M(2) is a double hybrid.", "CCSD(T)": "On restricted Hartree–Fock orbitals, in x2c-TZVPPall, plus MP2's change on going to x2c-QZVPPall with added diffuse functions. Hf to Hg instead have cc-pwCVTZ-PP and cc-pwCVQZ-PP, with core potentials. The valence is correlated, with any shells just under it, and the rest is frozen. It isn't extrapolated to a complete basis.", "thermal_terms": "An ideal gas at 1 bar, of rigid rotors with PBE0-D3(BJ)'s unscaled harmonic vibrations. The entropy of modes under about 100 cm⁻¹ is damped by Grimme's formula. Only one conformer counts, so entropies and free energies of floppy molecules are rough. All the methods share these terms, and the spin–orbit shift.", "charges_and_bond_orders": "Intrinsic charges and spin populations come from the DFT code's own form of intrinsic atomic orbitals, and bond orders are Wiberg–Mayer indices in similar orbitals.", "spin_orbit_coupling": "Only degenerate radicals' first-order lowering is counted, from their PBE0 orbitals, or for a free atom from the DFT code's built-in PBE atom."}, "check_against_measurements": "This reaction counts as unchecked, as the check had too few cases like it. On 30 measured exchange enthalpies (nearly all the mean, per ligand, of replacing all of a centre's halides, methyls or hydrides with HF or water), ωB97M-V is off by a mean of 5 kJ/mol (11%), and passes the marks that were set beforehand.", "check_of_the_search": "Of 139 random reactions that were searched again, with 2.5 times the effort and other random starts, 0 of 263 species and 2 of 32 saddles came out over 4 kJ/mol lower. The largest fall in a barrier was 41 kJ/mol (13%). The reaction enthalpies moved by a mean of 0.1 kJ/mol (0.04%). That leaves out 1 whose repeat hadn't ended.", "products_less_reactants": {"enthalpy_at_298_K_kJ_per_mol": {"ωB97M-V": 1.1, "PBE0-D3(BJ)": 3.1, "r²SCAN-D4": -3.2, "ωB97M(2)": 19.3, "CCSD(T)": 15.2}, "agreement": "The 5 values leave its sign open, as at least one is within 4 kJ/mol of zero. They span 23 kJ/mol.", "its_parts_kJ_per_mol": {"ωB97M-V electronic energy": 6.3, "spin–orbit shift": 0.0, "PBE0-D3(BJ) zero-point energy": -5.0, "heating to 298 K": -0.2}, "PBE0-D3(BJ)_entropy_at_298_K_J_per_mol_K": 60, "ωB97M-V_Gibbs_energy_at_1_bar_kJ_per_mol": {"298 K": -17, "500 K": -28, "700 K": -39}, "D3(BJ)_dispersion's_part_of_PBE0's_value_kJ_per_mol": 24.6}, "barrier": {"path": "One step, in the reactant's spin, in which one molecule of the co-reactant binds to the centre, and passes a hydrogen to the leaving ligand's donor atom. No other mechanism was searched, and one may be faster. Any complex of the two reactants isn't calculated here. Where a Lewis acid meets a base such as NH3 or H2O, the barrier from their complex can be higher by 100 kJ/mol or more.", "search": "It's the lowest found in 40 tries with the learned potential OrbMol-v2, refined in PBE0-D3(BJ). Only the potential's own saddle, which lies close by, was followed downhill to both sides.", "check_against_measurements": "This kind of step is unchecked, as the check had no such case. A check on 9 measured activation energies (of β-hydride elimination from alkyls of B, Al and Ga, and of the decay of SiH4, Si2H6 and GeH4) missed its marks, as only 5 gave a saddle in PBE0. With ωB97M-V added for such saddles, 9 of the same cases give one, and ωB97M-V is off by a mean of 10 kJ/mol (6.3%), and most on Si2H6, whose saddle lies under its products. Its changes between like molecules are 83% off, and too few are clear for a verdict.", "from_the_separate_reactants_to_the_saddle_without_tunnelling": {"enthalpy_at_298_K_kJ_per_mol": {"ωB97M-V": 89.7, "PBE0-D3(BJ)": 78.3, "r²SCAN-D4": 62.9, "ωB97M(2)": 99.0, "CCSD(T)": 96.8}, "agreement": "The 5 values agree on its sign. They span 36 kJ/mol, or 40% of ωB97M-V's.", "its_parts_kJ_per_mol": {"ωB97M-V electronic energy": 101.0, "spin–orbit shift": 0.0, "PBE0-D3(BJ) zero-point energy": -6.9, "heating to 298 K": -4.4}, "PBE0-D3(BJ)_entropy_at_298_K_J_per_mol_K": -151, "ωB97M-V_Gibbs_energy_at_1_bar_kJ_per_mol": {"298 K": 135, "500 K": 166, "700 K": 197}, "D3(BJ)_dispersion's_part_of_PBE0's_value_kJ_per_mol": -9.6}, "saddle_in_PBE0-D3(BJ)": {"imaginary_wavenumber_cm⁻¹": 901, "breaking": [{"bond": "O–H", "length_Å": 1.355, "order": 0.31}, {"bond": "Ti–C", "length_Å": 3.661, "order": 0.04}], "forming": [{"bond": "C–H", "length_Å": 1.293, "order": 0.47}, {"bond": "Ti–O", "length_Å": 1.988, "order": 0.52}], "moving_hydrogen's_intrinsic_charge_e": 0.31, "centre's_intrinsic_charge_e": 1.38, "atoms_Å": "Ti 0.000 0.000 0.000; C -3.419 -0.373 1.254; C -2.392 -0.613 2.237; C -1.534 0.461 2.234; C -2.069 1.469 1.350; C -3.235 0.993 0.810; H -4.369 -0.894 1.234; H -2.261 -1.534 2.787; H -0.666 0.573 2.866; H -1.633 2.442 1.174; H -3.864 1.504 0.094; C -0.996 1.222 -2.450; N 0.147 0.700 -1.750; C 1.361 0.803 -2.510; H -1.890 1.183 -1.824; H -0.844 2.272 -2.739; H -1.200 0.660 -3.375; H 2.206 0.414 -1.944; H 1.582 1.848 -2.772; H 1.296 0.239 -3.452; C 2.692 -1.230 0.267; N 1.259 -1.384 0.278; C 0.890 -2.771 0.448; H 2.966 -0.179 0.189; H 3.141 -1.770 -0.578; H 3.142 -1.637 1.183; H 1.291 -3.391 -0.366; H -0.192 -2.886 0.460; H 1.296 -3.169 1.388; C 1.104 2.774 0.421; N 1.053 1.400 0.846; C 1.659 1.260 2.144; H 0.683 2.886 -0.577; H 2.139 3.146 0.403; H 0.547 3.439 1.101; H 1.149 1.865 2.911; H 2.706 1.596 2.129; H 1.649 0.219 2.472; O -1.571 -1.143 -0.421; H -2.663 -0.877 0.335; H -1.797 -1.258 -1.345"}}, "rates": {"method": "Transition-state theory for this one path, with no tunnelling or recrossing, for a free precursor molecule in 100 Pa of the co-reactant. It's capped where the step or its reverse would outrun the collisions of hard spheres 5 Å across. Where the two bind by over about 90 kJ/mol, most of the precursor can be held as their complex, and reacts more slowly than this. It's the forward rate alone, in the high-pressure limit, so a small molecule at a reactor's pressure can be far slower, and a surface far faster. The rates aren't checked against measurements, and an error of 10 kJ/mol changes one 8-fold at 300 °C. The methods share their entropies, whose error can be tenfold too, and isn't in the spread.", "200 °C": {"log10_of_the_rate_per_s": {"ωB97M-V": -7.9, "PBE0-D3(BJ)": -6.7, "r²SCAN-D4": -4.9, "ωB97M(2)": -8.9, "CCSD(T)": -8.7}, "spread_across_methods_in_powers_of_ten": 4.0, "in_ωB97M-V": {"set_by": "the saddle", "ΔH_kJ_per_mol": 90, "log10_of_the_prefactor_of_exp(−ΔH/RT)_per_s": 2.1}}, "300 °C": {"log10_of_the_rate_per_s": {"ωB97M-V": -6.1, "PBE0-D3(BJ)": -5.1, "r²SCAN-D4": -3.7, "ωB97M(2)": -7.0, "CCSD(T)": -6.8}, "spread_across_methods_in_powers_of_ten": 3.3, "in_ωB97M-V": {"set_by": "the saddle", "ΔH_kJ_per_mol": 91, "log10_of_the_prefactor_of_exp(−ΔH/RT)_per_s": 2.2}}, "400 °C": {"log10_of_the_rate_per_s": {"ωB97M-V": -4.8, "PBE0-D3(BJ)": -4.0, "r²SCAN-D4": -2.8, "ωB97M(2)": -5.6, "CCSD(T)": -5.4}, "spread_across_methods_in_powers_of_ten": 2.8, "in_ωB97M-V": {"set_by": "the saddle", "ΔH_kJ_per_mol": 92, "log10_of_the_prefactor_of_exp(−ΔH/RT)_per_s": 2.3}}}, "species": [{"species": "TiCp(NMe2)3", "name": "(cyclopentadienyl)tris(dimethylamido)titanium", "formula": "C11H23N3Ti", "spin": "singlet", "starts_relaxed": {"by the learned potential": 32, "by DFT, until clearly higher": 1}, "in_PBE0-D3(BJ)": {"bonds_to_the_centre": [{"ligand": "Cp", "count": 1, "binds": "by 5 of its 5 possible donor atoms", "distances_Å": {"Ti–C": [2.398, 2.406, 2.423, 2.423, 2.426]}, "sum_of_those_bonds'_orders": 0.98, "ligand's_intrinsic_charge_e": -0.41}, {"ligand": "NMe2", "count": 3, "distances_Å": {"Ti–N": 1.914}, "bond_order": 1.0, "relaxed_force_constant_N_per_m": 287, "ligand's_intrinsic_charge_e": -0.29}], "angles_degrees": {"Cp–Ti–N": [114, 116, 118], "N–Ti–N": [100, 101, 104]}, "centre's_charge_e": {"intrinsic": 1.3, "Bader": 2.04}, "dipole_moment_D": 0.3, "highest_filled_level_eV": -5.57, "orbital_gap_eV": 4.82, "zero_point_energy_kJ_per_mol": 867.5, "entropy_at_298_K_J_per_mol_K": 587, "strongest_harmonic_infrared_bands_[cm⁻¹,km/mol]": [[996, 369], [1279, 119], [2957, 392], [2966, 429], [2997, 217]], "atoms_Å": "Ti 0.000 0.000 0.000; C -2.098 -1.145 0.419; C -1.461 -0.974 1.669; C -1.380 0.403 1.929; C -1.965 1.088 0.841; C -2.418 0.129 -0.084; H -2.305 -2.081 -0.074; H -1.076 -1.761 2.299; H -0.929 0.864 2.794; H -2.033 2.160 0.737; H -2.892 0.331 -1.031; C -0.766 1.635 -2.371; N -0.024 0.522 -1.841; C 0.642 -0.191 -2.903; H -1.235 2.218 -1.578; H -0.108 2.316 -2.930; H -1.553 1.309 -3.068; H 1.196 -1.043 -2.513; H 1.346 0.462 -3.440; H -0.078 -0.566 -3.646; C 2.423 -1.590 -0.171; N 0.988 -1.649 0.016; C 0.595 -3.023 0.190; H 2.760 -0.564 -0.307; H 2.730 -2.172 -1.054; H 2.955 -2.019 0.691; H 0.855 -3.623 -0.694; H -0.474 -3.124 0.352; H 1.114 -3.481 1.046; C 1.817 2.413 0.051; N 1.304 1.229 0.683; C 1.785 1.104 2.034; H 1.484 2.471 -0.984; H 2.918 2.420 0.056; H 1.495 3.330 0.569; H 1.441 1.927 2.680; H 2.884 1.112 2.061; H 1.458 0.164 2.482"}}, {"species": "H2O", "name": "water", "formula": "H2O", "smiles": "O", "spin": "singlet"}, {"species": "Ti(NMe2)3(OH)", "name": "tris(dimethylamido)(hydroxo)titanium", "formula": "C6H19N3OTi", "spin": "singlet", "starts_relaxed": {"by the learned potential": 32, "by DFT, until clearly higher": 1}, "in_PBE0-D3(BJ)": {"bonds_to_the_centre": [{"ligand": "NMe2", "count": 3, "distances_Å": {"Ti–N": 1.894}, "bond_order": 0.97, "relaxed_force_constant_N_per_m": 306, "ligand's_intrinsic_charge_e": -0.31}, {"ligand": "OH", "count": 1, "distances_Å": {"Ti–O": 1.833}, "bond_order": 0.88, "relaxed_force_constant_N_per_m": 293, "ligand's_intrinsic_charge_e": -0.46}], "angles_degrees": {"N–Ti–N": [106, 107, 108], "N–Ti–O": [111, 112, 113]}, "centre's_charge_e": {"intrinsic": 1.37, "Bader": 2.17}, "dipole_moment_D": 1.07, "highest_filled_level_eV": -5.94, "orbital_gap_eV": 5.53, "zero_point_energy_kJ_per_mol": 675.5, "entropy_at_298_K_J_per_mol_K": 562, "strongest_harmonic_infrared_bands_[cm⁻¹,km/mol]": [[605, 217], [720, 161], [994, 431], [2970, 680], [3005, 254]], "atoms_Å": "Ti 0.000 0.000 0.000; C 1.227 0.940 2.587; N 0.289 1.105 1.511; C -0.498 2.307 1.633; H 0.715 0.861 3.558; H 1.917 1.793 2.658; H 1.817 0.034 2.445; H -1.178 2.415 0.784; H 0.136 3.205 1.663; H -1.105 2.301 2.549; C -2.117 -1.799 -0.706; N -1.464 -1.128 0.391; C -2.096 -1.384 1.656; H -1.632 -1.557 -1.655; H -3.173 -1.505 -0.790; H -2.088 -2.891 -0.584; H -2.076 -2.455 1.905; H -1.585 -0.842 2.452; H -3.151 -1.074 1.651; C 2.739 -0.469 -0.494; N 1.505 -1.131 -0.150; C 1.647 -2.553 -0.013; H 3.141 -0.822 -1.454; H 2.592 0.613 -0.575; H 3.513 -0.634 0.270; H 2.012 -3.016 -0.942; H 0.689 -3.006 0.240; H 2.366 -2.811 0.778; O -0.326 0.987 -1.510; H 0.118 1.145 -2.340"}}, {"species": "CpH", "name": "cyclopentadiene", "formula": "C5H6", "smiles": "C1=CCC=C1", "spin": "singlet"}], "run_times": ["search over shapes, conformers and spins, with the learned potential OrbMol-v2, 4 runs (3 to 38 atoms): 13 to 292 s each on 4 vCPUs (AMD EPYC, Intel Xeon).", "PBE0-D3(BJ) relaxations and vibrations, in the DFT code, 2 runs (30 to 38 atoms): 169 to 361 s each on 16 vCPUs (AMD EPYC).", "single points in four functionals, with PBE0's charges and bond orders, in the DFT code, 3 runs (30 to 41 atoms): 147 to 514 s each on 16 vCPUs (AMD EPYC).", "PBE0-D3(BJ) relaxations and vibrations, in the DFT code, 2 runs (3 to 11 atoms): 7 to 23 s each on 4 vCPUs (AMD EPYC).", "single points in four functionals, with PBE0's charges and bond orders, in the DFT code, 2 runs (3 to 11 atoms): 13 to 40 s each on 4 vCPUs (AMD EPYC).", "CCSD(T) in a triple-zeta basis, and MP2 in a quadruple-zeta one, in the DFT code, 2 runs (30 to 38 atoms): 52 to 118 s each on one H200.", "CCSD(T) in a triple-zeta basis, and MP2 in a quadruple-zeta one, in the DFT code (3 atoms): 3 s on 4 vCPUs (AMD EPYC).", "CCSD(T) in a triple-zeta basis, and MP2 in a quadruple-zeta one, in the DFT code (11 atoms): 24 s on 8 vCPUs (AMD EPYC).", "search for the saddle point, with the learned potential OrbMol-v2 (41 atoms): 2,428 s on 4 vCPUs (AMD EPYC).", "PBE0-D3(BJ) saddle search and vibrations, in the DFT code (41 atoms): 448 s on 16 vCPUs (AMD EPYC).", "CCSD(T) in a triple-zeta basis, and MP2 in a quadruple-zeta one, in the DFT code (41 atoms): 224 s on one H100."]}